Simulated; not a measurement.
{"formula": "CsYBeTe3", "space_group": "Cmcm", "property": "refractive index and optical absorption", "method": {"name": "r²SCAN+rVV10 by independent particles, moved to HSE06's gap, without excitons, local fields, phonons or spin–orbit coupling", "program": "dft", "known_error": "In our tests on 54 crystals with direct gaps over 1.2 eV, it missed the refractive index measured below the gap by 3% on average, while Abbe numbers were about a quarter too high, and absorption near the edge was often only half the measured."}, "notes": ["If p, d or f levels of Te form a band edge, spin–orbit coupling mixes them, which can brighten a weak or forbidden transition, though not one that parity forbids, and can shrink the spread between polarisations.", "The onsets share the error of HSE06's gap. In our tests on 150 semiconductors to which it gave 1 to 4 eV, HSE06 missed the measured gap by 0.3 eV on average, and was up to about 1 eV too narrow in ionic ones.", "Coordinates of k are in the reciprocal axes of the conventional cell.", "The remaining notes are on the crystal's structure and ground state.", "The gap in r²SCAN+rVV10 is typically 20 to 30% too narrow, by our tests.", "With spin–orbit coupling a gap in r²SCAN+rVV10 is usually too narrow, so it needn't be nearer the real one than the gap without."], "caution": "Some of these results are doubtful; see the notes after them.", "values": {"refractive_index_at_long_wavelengths": 2.46, "electronic_permittivity": 6.07, "refractive_index_at_589_nm": 2.79, "refractive_index_at_589_nm_by_polarisation": {"along a": 3.06, "along b": 2.54, "along c": 2.75}, "birefringence_at_long_wavelengths": 0.158, "birefringence_at_589_nm": 0.526, "abbe_number": null, "onset_of_direct_absorption_at_1_per_μm_eV": 2.12, "onset_above_band_gap_eV": 0.13, "onset_of_direct_absorption_at_10_per_μm_eV": 3.25, "direct_absorption_at_589_nm_per_μm": 0.55, "efficiency_of_an_ideal_solar_cell_0.5_μm_thick_by_direct_absorption_percent": 17.8}, "structure": {"cell": {"a": 4.289, "b": 16.771, "c": 11.559}, "sites": [["Cs", "4c", 0, 0.2613, 0.25], ["Y", "4a", 0, 0, 0], ["Be", "4c", 0, 0.5406, 0.25], ["Te", "4c", 0, 0.9483, 0.25], ["Te", "8f", 0, 0.3796, 0.5707]], "relaxed_in": "r²SCAN+rVV10", "starting_structure": "a calculated one, made by putting other elements into a structure from the Materials Project or the Crystallography Open Database and relaxing it with the learned potential PET-OMat"}, "ground_state": {"method": "r²SCAN+rVV10", "program": "dft", "energy_above_hull_meV_per_atom": 24, "magnetic_order": "none"}, "notes_on_the_results": {"notes": ["Every transition is moved up by 0.36 eV, which makes the least direct gap 2.10 eV, as in HSE06. The band gap in HSE06 is 1.99 eV, and without phonons nothing is absorbed between the two.", "The transition across r²SCAN+rVV10's least direct gap, at the zone-boundary point k = (0, 1, 0), is weak: its Kane energy 2|p|²/m is 0.76 eV, as a mean over polarisations (2.3 along a, 0.00 along b and 0.00 along c). The first transition at that point whose mean Kane energy is 1 eV or more lies 0.72 eV higher.", "Some polarisation reaches 1 per μm at 2.10 eV, and at 2.78 eV all of them do, a spread of 0.67 eV. By axis, it is first reached at 2.10 eV along a, 2.65 eV along b and 2.78 eV along c.", "Up to 9 eV, the mean ε₂, smoothed by 0.1 eV, has peaks of 1.4 at 2.8 eV, 7.8 at 3.9 eV and 9.6 at 6.1 eV.", "Light of 589 nm lies above the direct gap, so the index there is the real part of a complex one, which we haven't tested and which can change fast with the wavelength. The mean index rises by 0.2058 from 656 to 486 nm, for an Abbe number of 8.7, which doesn't count, since the crystal absorbs at or near those wavelengths.", "Sunlight (AM1.5G) offers 14.9 mA/cm² above the band gap of 1.99 eV, of which a film 500 nm thick on a mirror, with no reflection at its front, absorbs 11.5 by direct transitions. With only the radiative loss of a perfect absorber with that gap, a film's efficiency would be 17.8%.", "Spin–orbit coupling, which is left out, narrows the least direct gap by 0.20 eV, and may move the onsets by as much. The absorption at 589 nm could then be much stronger."]}, "run_times": {"this_property": ["HSE06 single point with band energies (12 atoms, 24 k-points, bands at 3 k-points): 19 s on 16 vCPUs (Intel Xeon).", "r²SCAN+rVV10 single point with independent-particle optics (12 atoms, 40 k-points, 20-point k-mesh for the optics, 152 bands, k·p interpolation between the k-points): 2.8 min on 4 vCPUs (Intel Xeon).", "r²SCAN+rVV10 single point with independent-particle optics (12 atoms, 40 k-points, 1 k-point for the optics, 35 empty bands): 62 s on 4 vCPUs (Intel Xeon).", "Together these used 21 vCPU-minutes."]}}